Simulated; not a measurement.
{"formula": "Y2CuInSe4", "space_group": "Cmcm", "property": "electric field gradients and quadrupole couplings", "method": {"name": "r²SCAN+rVV10", "program": "dft", "known_error": "In our tests on 74 crystals, 83 quadrupole couplings of various elements lay typically 10% from the measured ones, and within 25% four times in five, though small ones can be far off."}, "notes": ["The gradients are for atoms at rest. Vzz is the tensor's principal value of largest size. A coupling is the size of eQVzz/h, for the isotope's tabulated quadrupole moment Q (Stone, IAEA, INDC(NDS)-0833, 2021). A site's number counts its element's sites in the structure's order.", "Spin–orbit coupling is left out, which can move the gradients at and beside In. In our tests it moved some heavy elements' by next to nothing, and Bi's in Bi₂Se₃ by over half.", "The remaining notes are on the crystal's structure and ground state.", "r²SCAN+rVV10 puts Cu's and Ag's filled d levels too high, so such a compound's gap is typically 0.6 to 1.1 eV too narrow, and can close."], "caution": "Some of these results are doubtful; see the notes after them.", "structure": {"cell": {"a": 4.062, "b": 13.882, "c": 14.189}, "sites": [["Y", "8f", 0, 0.3654, 0.0642], ["Cu", "4c", 0, 0.8392, 0.25], ["In", "4c", 0, 0.1102, 0.25], ["Se", "4a", 0, 0, 0], ["Se", "4c", 0, 0.4378, 0.25], ["Se", "8f", 0, 0.2676, 0.6138]], "relaxed_in": "r²SCAN+rVV10", "starting_structure": "a calculated one from the Alexandria database"}, "values": {"sites": {"Y": {"Vzz_1e21_V_per_m2": 0.52, "asymmetry": 0.43}, "Cu": {"Vzz_1e21_V_per_m2": 2.27, "asymmetry": 0.85, "Vzz_axis": "along c", "isotope": "63Cu", "quadrupole_coupling_size_MHz": 12.1, "highest_NQR_line_MHz": 6.74}, "In": {"Vzz_1e21_V_per_m2": 3.28, "asymmetry": 0.3, "isotope": "115In", "quadrupole_coupling_size_MHz": 61.2, "highest_NQR_line_MHz": 10.1}, "Se1": {"Vzz_1e21_V_per_m2": -4.2, "asymmetry": 0.49}, "Se2": {"Vzz_1e21_V_per_m2": -9.97, "asymmetry": 0.84}, "Se3": {"Vzz_1e21_V_per_m2": 5.44, "asymmetry": 0.79}}}, "ground_state": {"method": "r²SCAN+rVV10", "program": "dft", "energy_above_hull_meV_per_atom": 56, "magnetic_order": "none"}, "notes_on_the_results": {"notes": ["By Löwdin's projections, Cu's d orbitals hold 9.79 electrons, and dxy + dx²−y² − (dxz + dyz)/2 − dz² is +0.03, with z along the axis of Vzz. These counts move charge from anions to cations, so they compare only between sites with like neighbours, and to about 0.03 electron. A positive imbalance makes Vzz more positive, but uneven p orbitals, which aren't counted, often outweigh it.", "Where the asymmetry is near 1, Vzz's sign and axis say little."]}, "run_times": {"this_property": ["r²SCAN+rVV10 single point with electric field gradients (16 atoms, 96 k-points): 58 s on 4 vCPUs (AMD EPYC).", "r²SCAN+rVV10 single point (16 atoms, 96 k-points): 70 s on 4 vCPUs (AMD EPYC).", "Together these used 8.5 vCPU-minutes."]}}